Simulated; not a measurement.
{"material": "amorphous Ta₀.₅Ti₀.₅O₁.₆₄N₀.₄₁ on GaN", "family": "amorphous insulators on GaN and silicon carbide", "design": {"channel": "GaN", "host": "Ti", "guest": "Ta", "share": 0.5, "nitrogen": 0.2}, "what": "one cell of amorphous Ta₀.₅Ti₀.₅O₁.₆₄N₀.₄₁", "formula": "Ta17Ti17N15O54", "method": "Quenched from the melt with the learned potential PET-MAD, which also gave the vibrations, and relaxed with its cell in r²SCAN (our DFT code). The gap with vibrations is from one snapshot, so its difference from the gap at rest is noisy. A gap is at Γ. It passes over one filled level for every 20 anions, and up to as many empty ones that are spread over fewer than ten atoms. The optical permittivity is from r²SCAN in VASP.", "check_against_measurements": {"summary": "Barriers for holes were compared with 18 photoemission values from three groups, mostly of simple oxides on GaN. A change of insulator within one group's values was 0.63 eV off, against 1.03 eV for predicting no change, but among the metal oxides alone it was hardly better than predicting no change. Barriers for electrons failed the same check (1.6 eV off, no better than no change), and oxynitrides, the interface's own dipole and the other properties are unchecked.", "properties": {"barrier for holes": {"bar": "missed, with an error in a change of 0.63 eV, where 0.5 was allowed and predicting no change gives 1.03", "least_change_taken_as_resolved": "0.65 eV"}}, "failed": {"barrier for electrons": "an error in a change of 1.63 eV, against a bar of 0.50 and 1.60 for predicting no change"}}, "known_limit": "Against 12 measured cases on GaN and SiC, ten of this method's conduction edges were within about 0.8 eV, as often high as low. MgO's was about 3 eV too low, and that of an oxide of Al and Ti 1.5 eV too high. So a change in the barrier for electrons between insulators was no better than predicting none.", "caveats": ["By our own rule, a cell is partly crystallised if its cations' strongest Bragg peak is over half a perfect crystal's. Glassy ones have 0.15 to 0.4 of it, and some lie between.", "The hybrid's gaps of these glasses can miss those of real films by about 2 eV either way. Silica's is 9.9 eV against a measured 8.9 (Afanas'ev and Stesmans, 2000), and MgO's barriers on GaN are 2.3 eV for holes and 0.1 for electrons, against a measured 1.2 and 2.8 (Supardan and colleagues, 2019)."], "quench_ps": 13.8, "partly_crystallised": false, "density_g_cm3": 5.857, "optical_permittivity_zz": 5.189, "gap_ev": {"r2scan": 2.618, "hse06": 3.553, "dielectric_dependent_pbe0": 3.838, "dielectric_dependent_pbe0_with_vibrations": 3.778}, "cations": {"Ta": {"anions_around": 5.529, "median_bond_angstrom": 1.977}, "Ti": {"anions_around": 5.235, "median_bond_angstrom": 1.925}}, "largest_force_left_ev_angstrom": 0.045, "structure_from_learned_potential": {"lattice_angstrom": [[11.272, 0.0, 0.0], [0.0, 11.272, 0.0], [0.0, 0.0, 11.272]], "sites_fractional": [["Ta", 0.0301, 0.5919, 0.3459], ["Ta", 0.2985, 0.621, 0.3017], ["O", 0.1618, 0.8528, 0.4389], ["O", 0.7167, 0.5925, 0.7856], ["O", 0.7001, 0.071, 0.6716], ["O", 0.8904, 0.135, 0.074], ["O", 0.4347, 0.9304, 0.1712], ["Ti", 0.1563, 0.9483, 0.9364], ["O", 0.7629, 0.3113, 0.2749], ["N", 0.2351, 0.0157, 0.8025], ["Ta", 0.4018, 0.7827, 0.0626], ["O", 0.1563, 0.0689, 0.0538], ["O", 0.0145, 0.199, 0.2926], ["O", 0.9069, 0.4463, 0.1088], ["Ti", 0.5802, 0.6877, 0.8118], ["Ta", 0.7276, 0.1219, 0.0333], ["Ti", 0.1039, 0.9903, 0.3829], ["O", 0.0715, 0.2895, 0.075], ["O", 0.0661, 0.5673, 0.969], ["N", 0.9388, 0.4446, 0.3686], ["Ta", 0.7477, 0.4401, 0.7305], ["O", 0.9226, 0.1242, 0.7001], ["Ti", 0.8561, 0.8319, 0.9109], ["O", 0.696, 0.8317, 0.8248], ["N", 0.5466, 0.2986, 0.4757], ["Ti", 0.5298, 0.2736, 0.8866], ["O", 0.9452, 0.7277, 0.8191], ["O", 0.3187, 0.388, 0.5897], ["O", 0.7949, 0.9046, 0.5487], ["N", 0.402, 0.2586, 0.7901], ["O", 0.3123, 0.2873, 0.3024], ["Ta", 0.6397, 0.9956, 0.8011], ["O", 0.337, 0.6172, 0.615], ["Ti", 0.3508, 0.887, 0.7929], ["O", 0.4726, 0.3859, 0.9974], ["Ti", 0.231, 0.7417, 0.5407], ["Ti", 0.3129, 0.042, 0.1216], ["O", 0.2522, 0.048, 0.2768], ["O", 0.784, 0.0016, 0.9213], ["O", 0.9992, 0.8907, 0.9927], ["N", 0.3059, 0.9148, 0.9989], ["Ti", 0.3501, 0.5031, 0.9167], ["Ti", 0.034, 0.1503, 0.1369], ["N", 0.894, 0.6665, 0.4383], ["O", 0.4699, 0.7911, 0.8979], ["O", 0.8009, 0.8102, 0.2628], ["Ti", 0.9428, 0.8364, 0.1602], ["O", 0.6606, 0.6543, 0.4718], ["O", 0.2894, 0.7438, 0.1911], ["O", 0.9705, 0.0076, 0.4698], ["O", 0.5628, 0.7527, 0.1237], ["O", 0.19, 0.7875, 0.8622], ["Ta", 0.0997, 0.6567, 0.8261], ["O", 0.0179, 0.7157, 0.224], ["Ta", 0.7941, 0.5334, 0.4302], ["Ti", 0.4681, 0.336, 0.6185], ["O", 0.1354, 0.5194, 0.2184], ["O", 0.6836, 0.5505, 0.048], ["O", 0.3431, 0.6332, 0.006], ["Ti", 0.9041, 0.2805, 0.37], ["O", 0.3738, 0.167, 0.5699], ["N", 0.1746, 0.6034, 0.4316], ["Ta", 0.7523, 0.4215, 0.1328], ["N", 0.2233, 0.5172, 0.8046], ["O", 0.1858, 0.103, 0.474], ["O", 0.262, 0.4151, 0.0496], ["N", 0.5911, 0.118, 0.9186], ["O", 0.6172, 0.3343, 0.7553], ["Ta", 0.6131, 0.2248, 0.3513], ["Ti", 0.0921, 0.4515, 0.0783], ["Ta", 0.9967, 0.2917, 0.6807], ["O", 0.3932, 0.4996, 0.2394], ["O", 0.3054, 0.8428, 0.647], ["N", 0.1424, 0.2441, 0.7398], ["O", 0.5305, 0.4914, 0.5966], ["O", 0.5399, 0.7469, 0.6677], ["N", 0.4892, 0.0971, 0.3463], ["N", 0.7794, 0.4392, 0.5718], ["O", 0.4798, 0.9779, 0.7532], ["O", 0.3774, 0.1834, 0.0932], ["O", 0.6707, 0.0624, 0.1771], ["Ta", 0.3917, 0.3482, 0.1537], ["Ta", 0.3303, 0.1547, 0.3994], ["Ta", 0.7469, 0.8028, 0.4276], ["Ti", 0.5606, 0.9675, 0.2682], ["N", 0.3933, 0.6987, 0.4157], ["O", 0.4819, 0.563, 0.834], ["O", 0.7296, 0.552, 0.2624], ["O", 0.1227, 0.6685, 0.6526], ["N", 0.8178, 0.7596, 0.0467], ["O", 0.7594, 0.1531, 0.4314], ["Ta", 0.4917, 0.6436, 0.5462], ["Ta", 0.8462, 0.0734, 0.5614], ["N", 0.6029, 0.8718, 0.3868], ["O", 0.0612, 0.4319, 0.6133], ["Ta", 0.2812, 0.1601, 0.7187], ["O", 0.7116, 0.2934, 0.0217], ["Ti", 0.7063, 0.6848, 0.1429], ["Ti", 0.2113, 0.5014, 0.6407], ["O", 0.9434, 0.2382, 0.5225], ["O", 0.888, 0.3689, 0.792], ["O", 0.5503, 0.3195, 0.2139], ["O", 0.0164, 0.9672, 0.2293]]}, "structure_after_r2scan": {"lattice_angstrom": [[11.224, -0.013, 0.071], [-0.013, 11.256, 0.215], [0.071, 0.215, 11.144]], "sites_fractional": [["Ta", 0.0385, 0.5963, 0.3442], ["Ta", 0.3116, 0.6155, 0.3015], ["O", 0.1691, 0.8584, 0.4431], ["O", 0.7023, 0.5829, 0.7652], ["O", 0.6962, 0.0698, 0.6716], ["O", 0.897, 0.0985, 0.0942], ["O", 0.4467, 0.9329, 0.1539], ["Ti", 0.1514, 0.9636, 0.9363], ["O", 0.7638, 0.3248, 0.2851], ["N", 0.2165, 0.0159, 0.7843], ["Ta", 0.3885, 0.7809, 0.0506], ["O", 0.1649, 0.0884, 0.0471], ["O", 0.0213, 0.2115, 0.2938], ["O", 0.9104, 0.4624, 0.1237], ["Ti", 0.5786, 0.6873, 0.8118], ["Ta", 0.7384, 0.1259, 0.0292], ["Ti", 0.1236, 0.0028, 0.3949], ["O", 0.05, 0.294, 0.0624], ["O", 0.0673, 0.5708, 0.9769], ["N", 0.9429, 0.4524, 0.3728], ["Ta", 0.7073, 0.4277, 0.713], ["O", 0.909, 0.1275, 0.7069], ["Ti", 0.8502, 0.8386, 0.9349], ["O", 0.6861, 0.8269, 0.8485], ["N", 0.514, 0.283, 0.4499], ["Ti", 0.4843, 0.2452, 0.8937], ["O", 0.9353, 0.7308, 0.8405], ["O", 0.3055, 0.3719, 0.5944], ["O", 0.7803, 0.9111, 0.5428], ["N", 0.3683, 0.238, 0.7855], ["O", 0.325, 0.2768, 0.2917], ["Ta", 0.638, 0.9944, 0.8068], ["O", 0.334, 0.6102, 0.6122], ["Ti", 0.3449, 0.8915, 0.7832], ["O", 0.4659, 0.3849, 0.9813], ["Ti", 0.2251, 0.74, 0.5492], ["Ti", 0.3165, 0.0477, 0.1222], ["O", 0.2773, 0.0532, 0.2908], ["O", 0.7925, 0.0049, 0.9145], ["O", 0.0011, 0.8994, 0.9989], ["N", 0.2987, 0.9248, 0.999], ["Ti", 0.3409, 0.5047, 0.9162], ["Ti", 0.0368, 0.1526, 0.1407], ["N", 0.8943, 0.6708, 0.4289], ["O", 0.4426, 0.7858, 0.8809], ["O", 0.8688, 0.885, 0.3092], ["Ti", 0.9622, 0.8631, 0.1767], ["O", 0.6707, 0.6529, 0.4854], ["O", 0.2953, 0.7476, 0.1997], ["O", 0.9872, 0.0135, 0.4868], ["O", 0.5483, 0.7411, 0.0853], ["O", 0.1813, 0.7954, 0.863], ["Ta", 0.091, 0.6655, 0.8318], ["O", 0.0276, 0.7268, 0.2251], ["Ta", 0.7892, 0.5311, 0.4266], ["Ti", 0.4551, 0.3114, 0.6257], ["O", 0.1419, 0.5199, 0.223], ["O", 0.6897, 0.5606, 0.047], ["O", 0.3233, 0.6312, 0.0077], ["Ti", 0.9076, 0.289, 0.3725], ["O", 0.4016, 0.1535, 0.585], ["N", 0.1836, 0.6076, 0.4333], ["Ta", 0.7541, 0.4304, 0.1304], ["N", 0.2132, 0.5193, 0.8047], ["O", 0.2126, 0.1132, 0.5011], ["O", 0.2572, 0.4049, 0.0527], ["N", 0.5966, 0.1138, 0.9246], ["O", 0.5828, 0.3123, 0.7568], ["Ta", 0.6195, 0.2178, 0.3444], ["Ti", 0.0904, 0.4501, 0.0836], ["Ta", 0.9716, 0.3027, 0.6832], ["O", 0.4023, 0.4979, 0.2227], ["O", 0.3159, 0.8412, 0.637], ["N", 0.1165, 0.2501, 0.743], ["O", 0.5355, 0.4694, 0.5977], ["O", 0.5429, 0.7439, 0.6633], ["N", 0.5123, 0.0707, 0.3562], ["N", 0.7697, 0.4166, 0.5577], ["O", 0.4775, 0.9815, 0.7592], ["O", 0.3934, 0.1802, 0.0681], ["O", 0.6713, 0.0736, 0.1774], ["Ta", 0.3973, 0.3481, 0.1496], ["Ta", 0.3679, 0.1555, 0.4108], ["Ta", 0.7727, 0.8013, 0.4226], ["Ti", 0.5717, 0.9546, 0.2504], ["N", 0.4257, 0.6755, 0.404], ["O", 0.4725, 0.566, 0.8309], ["O", 0.7156, 0.5514, 0.2666], ["O", 0.1131, 0.6781, 0.6555], ["N", 0.8116, 0.7888, 0.0883], ["O", 0.7635, 0.1597, 0.4354], ["Ta", 0.4966, 0.6278, 0.5528], ["Ta", 0.8493, 0.0739, 0.5643], ["N", 0.6498, 0.8131, 0.2957], ["O", 0.042, 0.4488, 0.6226], ["Ta", 0.2432, 0.1576, 0.6891], ["O", 0.7448, 0.2931, 0.0281], ["Ti", 0.6852, 0.6966, 0.1563], ["Ti", 0.202, 0.4931, 0.6433], ["O", 0.9508, 0.2404, 0.5247], ["O", 0.8447, 0.361, 0.7883], ["O", 0.5604, 0.3098, 0.1989], ["O", 0.0643, 0.9849, 0.2353]]}, "run_times": ["r²SCAN and HSE06 on the channel's crystal in our DFT code (4 atoms): 11 s on 16 vCPUs (Intel Xeon).", "melt, quench and vibrations of the glass with PET-MAD, 6 runs (103 atoms): 1,838 to 2,485 s each on 4 vCPUs (AMD EPYC).", "r²SCAN relaxation of the glass in our DFT code, 6 runs (103 atoms): 249 to 842 s each on 16 vCPUs (AMD EPYC, Intel Xeon).", "levels of the glass in our DFT code, once with HSE06 and twice with dielectric-dependent PBE0, 6 runs (103 atoms): 284 to 391 s each on 16 vCPUs (AMD EPYC, Intel Xeon).", "melt and quench of the insulator on the channel with PET-MAD, 10 runs (286 atoms): 745 to 3,928 s each on 16 vCPUs (AMD EPYC, Intel Xeon).", "r²SCAN relaxation of the stack in our DFT code, 10 runs (376 atoms): 342 to 1,274 s each on 16 vCPUs (AMD EPYC, Intel Xeon)."]}